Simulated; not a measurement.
{"formula": "La2AgInTe5", "space_group": "Cmc2_1", "property": "effective masses", "method": {"name": "r²SCAN+rVV10 without spin–orbit coupling or phonons, as the bare bands' conductivity masses, averaged over each edge's carriers at 300 K", "program": "The DFT code and BoltzTraP2 26.3.1", "known_error": "In our tests against HSE06 with spin–orbit coupling, r²SCAN's mean masses were 8% off for the electrons of 12 semiconductors and 13% off for the holes of nine, which were mostly too light."}, "notes": ["A carrier's mass is the harmonic mean over directions.", "The distance to the next band is the least at one k-point, among the states within 0.1 eV of the edge.", "Spin–orbit coupling on its heavy atoms can change the masses markedly.", "Coordinates of k are in the reciprocal axes of the conventional cell.", "The remaining notes are on the crystal's structure and ground state.", "r²SCAN+rVV10 puts Cu's and Ag's filled d levels too high, so such a compound's gap is typically 0.6 to 1.1 eV too narrow, and can close."], "caution": "Some of these results are doubtful; see the notes after them.", "values": {"electron_mass_mₑ": 0.5, "electron_masses_by_direction_mₑ": {"along a": 0.23, "along c": 0.9, "along b": 2.3}, "electron_density_of_states_mass_mₑ": 0.95, "effective_density_of_conduction_states_at_300_K_per_cm3": 2.3e+19, "conduction_bottom_at": "near k = (0, 0, 0.11)", "distance_to_the_next_conduction_band_eV": 0.16, "hole_mass_mₑ": 0.65, "hole_masses_by_direction_mₑ": {"along c": 0.38, "along a": 0.69, "along b": 2.0}, "hole_density_of_states_mass_mₑ": 1.1, "effective_density_of_valence_states_at_300_K_per_cm3": 3e+19, "valence_top_at": "near k = (0.19, 1, 0)", "distance_to_the_next_valence_band_eV": 0.2}, "structure": {"cell": {"a": 4.433, "b": 19.508, "c": 12.926}, "sites": [["Ag", "4a", 0, 0.226, 0], ["La", "4a", 0, 0.1202, 0.279], ["La", "4a", 0, 0.1243, 0.658], ["In", "4a", 0, 0.4103, 0.4492], ["Te", "4a", 0, 0.0353, 0.0525], ["Te", "4a", 0, 0.298, 0.6387], ["Te", "4a", 0, 0.2988, 0.3139], ["Te", "4a", 0, 0.3657, 0.97], ["Te", "4a", 0, 0.49, 0.2591]], "relaxed_in": "r²SCAN+rVV10", "starting_structure": "a calculated one from the Alexandria database"}, "ground_state": {"method": "r²SCAN+rVV10", "program": "dft", "energy_above_hull_meV_per_atom": 49, "magnetic_order": "none"}, "notes_on_the_results": {"notes": ["With spin–orbit coupling the valence top is at Γ, so the holes' masses may differ from these."]}, "run_times": {"this_property": ["r²SCAN+rVV10 single point with band energies, 7 runs (18 atoms, 80 k-points): from 20 s (bands at 2 k-points) to 3.0 min (bands at 320 k-points) on 16 vCPUs (AMD EPYC), summing to 12 min.", "BoltzTraP2, band interpolation and Boltzmann transport (18 atoms, 8 bands, 627 irreducible k-points): 15 s on 4 vCPUs (AMD EPYC).", "Together these used 3.2 vCPU-hours."]}}